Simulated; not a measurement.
{"formula": "SrRh2Zn9", "space_group": "I4_1/amd", "property": "Bader charges", "method": {"name": "r²SCAN, with Bader's analysis of the density", "program": "our DFT code", "known_error": "In our tests on over 100 crystals, our DFT code's and VASP's mean charges of an element differed by 0.01 e in the median, and by about 0.3 e at most, in perchlorates, where our DFT code's match a calculation with all the electrons."}, "notes": ["Sites are numbered by element in the order of the structure's list, and are given only where an element's atoms differ by 0.05 e or more.", "A Bader charge is not an oxidation state: in a salt it's usually smaller, and in an alloy it also counts how the atoms share the space.", "Our own script averages the atoms' charges, and gives any maximum of the density on a bond between two like atoms of a non-metal or metalloid to those atoms.", "Electrons between the atoms, as in an electride, count as an atom's unless the density has a maximum there."], "structure": {"origin_choice": 2, "cell": {"a": 10.518, "c": 6.941}, "sites": [["Sr", "4a", 0, 0.75, 0.125], ["Rh", "8d", 0, 0, 0.5], ["Zn", "4b", 0, 0.25, 0.375], ["Zn", "32i", 0.1231, 0.0419, 0.1876]], "relaxed_in": "r²SCAN", "starting_structure": "a calculated one from the Alexandria database"}, "values": {"mean_charges_e": {"Sr": 1.37, "Rh": -0.91, "Zn": 0.05}, "charges_of_unlike_sites_e": {"Zn1": 0.26, "Zn2": 0.02}, "mean_basin_volumes_Å3": {"Sr": 18.5, "Rh": 19.5, "Zn": 14.9}}, "ground_state": {"method": "r²SCAN", "program": "our DFT code", "energy_above_hull_meV_per_atom": 5, "magnetic_order": "none"}, "run_times": {"this_property": ["Our DFT code, r²SCAN single point with Bader charges (24 atoms, 256 k-points): 38 s on 16 vCPUs (Intel Xeon)."]}}